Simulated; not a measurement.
{"formula": "Na3Ni2GaO6", "space_group": "C2/m", "property": "band gap", "method": {"name": "HSE06, without phonons or spin–orbit coupling", "program": "dft", "known_error": "In our tests on 44 magnetic insulators of 3d metals, HSE06 missed the measured gap, mostly an edge of absorption, by 0.7 eV on average, and was usually too wide."}, "notes": ["Whether the gap is direct is judged in the zone of the magnetic cell, which is twice as large as the crystal's primitive cell and folds its bands.", "The remaining notes are on the crystal's structure and ground state.", "r²SCAN+U can choose the wrong magnetic order, or give one to a crystal that really has none."], "values": {"band_gap_eV": 2.33, "gap_type": "indirect", "least_direct_gap_eV": 2.45, "sizes_of_the_largest_moments_within_atomic_spheres_μB": {"Ni": 0.91, "O": 0.11}}, "structure": {"cell": {"a": 5.297, "b": 8.601, "c": 5.595, "beta": 110.2}, "sites": [["Na", "2a", 0, 0, 0], ["Na", "4g", 0, 0.3313, 0], ["Ni", "4h", 0, 0.1673, 0.5], ["Ga", "2d", 0, 0.5, 0.5], ["O", "4i", 0.2195, 0, 0.6922], ["O", "8j", 0.2166, 0.3299, 0.7006]], "relaxed_in": "r²SCAN+U (U = 2.4 eV on Ni)", "starting_structure": "a calculated one from the Alexandria database"}, "ground_state": {"method": "r²SCAN+U", "program": "dft", "energy_above_hull_meV_per_atom": 9, "band_gap_eV": 0.82, "magnetic_order": "antiferromagnetic"}, "run_times": {"this_property": ["HSE06 single point with band energies (24 atoms, 36 k-points, bands at 6 k-points, spin-polarised): 83 s on 16 vCPUs (Intel Xeon)."]}}